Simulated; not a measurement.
{"formula": "BaTi10O20", "space_group": "P-1", "property": "refractive index and optical absorption", "method": {"name": "r²SCAN+U by independent particles, moved to HSE06's gap, without excitons, local fields, phonons or spin–orbit coupling", "program": "dft", "known_error": "We have no test on magnets, and in our tests on 54 other crystals with direct gaps over 1.2 eV, it missed the refractive index measured below the gap by 3% on average."}, "notes": ["HSE06 can hold up moments and open a false gap in a compound that is really a metal, as many with one d electron or a mixed valence are.", "The onsets share the error of HSE06's gap. In our tests on seven magnetic oxides of Ti or V, HSE06's gap was 0.9 to 2.2 eV wider than the measured one.", "Coordinates of k are in the reciprocal axes of the conventional cell.", "The remaining notes are on the crystal's structure and ground state.", "r²SCAN+U can choose the wrong magnetic order, or give one to a crystal that really has none.", "A U can give moments to a compound with one d electron that really has none, as it does the metal SrVO₃, and VO₂, whose ions really pair."], "caution": "Some of these results are doubtful; see the notes after them.", "values": {"refractive_index_at_long_wavelengths": 2.35, "electronic_permittivity": 5.57, "refractive_index_at_589_nm": 2.07, "refractive_index_at_589_nm_by_polarisation": {"at 43° from b": 1.79, "at 53° from a": 2.19, "at 51° from a": 2.23}, "birefringence_at_long_wavelengths": 0.46, "birefringence_at_589_nm": 0.447, "abbe_number": null, "onset_of_direct_absorption_at_1_per_μm_eV": 1.31, "onset_above_band_gap_eV": 0.1, "onset_of_direct_absorption_at_10_per_μm_eV": 1.52, "direct_absorption_at_589_nm_per_μm": 6.0, "efficiency_of_an_ideal_solar_cell_0.5_μm_thick_by_direct_absorption_percent": 28.9}, "structure": {"cell": {"a": 8.441, "b": 10.354, "c": 10.372, "alpha": 88.41, "beta": 68.31, "gamma": 67.2}, "sites": [["Ba", "2i", 0.0015, 0.3004, 0.2927], ["Ti", "2i", 0.1788, 0.2141, 0.6827], ["Ti", "2i", 0.1799, 0.8092, 0.2805], ["Ti", "2i", 0.18, 0.6044, 0.0819], ["Ti", "2i", 0.1893, 0.3984, 0.8898], ["Ti", "2i", 0.1898, 1.0009, 0.4856], ["Ti", "2i", 0.4757, 0.4508, 0.2647], ["Ti", "2i", 0.4762, 0.05, 0.8672], ["Ti", "2i", 0.4819, 0.8449, 0.6637], ["Ti", "2i", 0.4913, 0.6403, 0.457], ["Ti", "2i", 0.4927, 0.2476, 0.0659], ["O", "2i", 0.0407, 0.6123, 0.9684], ["O", "2i", 0.0453, 0.0088, 0.3675], ["O", "2i", 0.0422, 0.4077, 0.7626], ["O", "2i", 0.0465, 0.2023, 0.5625], ["O", "2i", 0.0431, 0.8049, 0.1728], ["O", "2i", 0.2946, 0.4006, 0.0346], ["O", "2i", 0.2957, 0.7992, 0.4228], ["O", "2i", 0.3014, -0.0001, 0.6172], ["O", "2i", 0.3044, 0.191, 0.8107], ["O", "2i", 0.2968, 0.6063, 0.221], ["O", "2i", 0.3515, 0.524, 0.4781], ["O", "2i", 0.3547, 0.3112, 0.2664], ["O", "2i", 0.3603, 0.1189, 0.0639], ["O", "2i", 0.3656, 0.7162, 0.6642], ["O", "2i", 0.3657, 0.9173, 0.8623], ["O", "2i", 0.3647, 0.444, 0.7322], ["O", "2i", 0.3653, 0.0459, 0.3329], ["O", "2i", 0.3711, 0.2434, 0.5314], ["O", "2i", 0.368, 0.6458, 0.9383], ["O", "2i", 0.3736, 0.8437, 0.1349]], "relaxed_in": "r²SCAN+U (U = 1.4 eV on Ti)", "starting_structure": "a calculated one from the Materials Project"}, "ground_state": {"method": "r²SCAN+U", "program": "dft", "energy_above_hull_meV_per_atom": 11, "magnetic_order": "ferromagnetic", "kind_of_order_is_decided_in_this_method": false}, "notes_on_the_results": {"notes": ["Every transition is moved up by 0.63 eV, which makes the least direct gap 1.22 eV, as in HSE06. That is also its band gap, to within 0.02 eV. The calculated cell is nearly 5 copies of a smaller one, whose bands it folds together, so the least direct gap here may be an indirect gap of that smaller cell.", "The transition across r²SCAN+U's least direct gap, at a point near k = (−0.04, 0.17, 0.29) in this cell's folded zone, is forbidden or nearly so: its Kane energy 2|p|²/m is under 0.01 eV. No transition at that point up to 3.0 eV higher has a mean Kane energy of 1 eV.", "Some polarisation reaches 1 per μm at 1.25 eV, and at 1.45 eV all of them do, a spread of 0.19 eV. The first polarisation lies at 43° from b and the last at 30° from a, 76° apart.", "Up to 8 eV, the mean ε₂, smoothed by 0.1 eV, has peaks of 3.6 at 1.6 eV and 7.0 at 5.1 eV.", "Light of 589 nm lies above the direct gap, so the index there is the real part of a complex one, which we haven't tested and which can change fast with the wavelength. The mean index rises by 0.1839 from 656 to 486 nm, for an Abbe number of 5.8, which doesn't count, since the crystal absorbs at or near those wavelengths.", "The mean indices, the absorption, its onsets and the efficiency are from n and k averaged over the three principal polarisations, whose permittivities are the eigenvalues of the complex tensor. The electronic permittivity is the mean of those eigenvalues in the static limit, and so needn't be the mean index squared. At 589 nm the three polarisations have indices of 1.79, 2.20 and 2.23, and coefficients 4πk/λ of 15, 1.8 and 1.4 per μm. The onsets that are given for single polarisations are for linear ones, which needn't be these. Where the polarisations differ much, a real film or powder can be far from their mean, depending on its grains' size and orientation.", "Sunlight (AM1.5G) offers 39.3 mA/cm² above the band gap of 1.21 eV, of which a film 500 nm thick on a mirror, with no reflection at its front, absorbs 34.3. With only the radiative loss of a perfect absorber with that gap, a film's efficiency would be 28.9%. That is as uncertain as the absorption near the edge.", "The shift exceeds the gap that it corrects, so the strength of the absorption near the edge is uncertain. Where that absorption is strong, the index is uncertain too, even at long wavelengths. In a magnet one shift for all transitions is crude, and those within an ion's own shell, which colour many such crystals, are missing.", "The remaining notes are on the crystal's structure and ground state.", "The magnetic order is undecided, since the lowest states are too close to rank with confidence.", "The gap depends on the order: in r²SCAN+U and on the same k-points, another state, with opposed spins and no net moment, has a gap that is 0.08 eV wider."]}, "run_times": {"this_property": ["HSE06 single point with band energies (62 atoms, 8 k-points, bands at 6 k-points, spin-polarised): 4.2 min on 32 vCPUs (Intel Xeon).", "r²SCAN+U single point with independent-particle optics (62 atoms, 72 k-points, 533 bands, k·p interpolation between the k-points, spin-polarised): 18 min on 16 vCPUs (Intel Xeon).", "r²SCAN+U single point with independent-particle optics (62 atoms, 72 k-points, 1 k-point for the optics, 187 empty bands, spin-polarised): 11 min on 16 vCPUs (AMD EPYC).", "Together these used 10 vCPU-hours."]}}